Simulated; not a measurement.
{"formula": "BaLaFeNbO6", "space_group": "I-4", "property": "band gap", "method": {"name": "HSE06, without phonons or spin–orbit coupling", "program": "dft", "known_error": "In our tests on 44 magnetic insulators of 3d metals, HSE06 missed the measured gap, mostly an edge of absorption, by 0.7 eV on average, and was usually too wide."}, "notes": ["Whether the gap is direct is judged in the zone of the magnetic cell, which is twice as large as the crystal's primitive cell and folds its bands.", "The remaining notes are on the crystal's structure and ground state.", "r²SCAN+U can choose the wrong magnetic order, or give one to a crystal that really has none."], "caution": "The crystal's structure or ground state is in some doubt; see the notes after the results.", "values": {"band_gap_eV": 2.48, "gap_type": "direct", "least_direct_gap_eV": 2.48, "sizes_of_the_largest_moments_within_atomic_spheres_μB": {"Fe": 3.43}}, "structure": {"cell": {"a": 5.759, "c": 8.1}, "sites": [["Ba", "2a", 0, 0, 0], ["La", "2b", 0, 0, 0.5], ["Fe", "2c", 0, 0.5, 0.25], ["Nb", "2d", 0, 0.5, 0.75], ["O", "4f", 0, 0.5, 0.503], ["O", "8g", 0.1843, 0.2098, 0.7282]], "relaxed_in": "r²SCAN+U (U = 2.5 eV on Fe)", "starting_structure": "a calculated one from the Alexandria database"}, "ground_state": {"method": "r²SCAN+U", "program": "dft", "energy_above_hull_meV_per_atom": 39, "band_gap_eV": 1.96, "magnetic_order": "antiferromagnetic"}, "notes_on_the_results": {"notes": ["The remaining notes are on the crystal's structure and ground state.", "The lowest calculated mixture of competing phases rests on the fitted energy of Fe, with which that metal's compounds are usually off by 0.1 eV for each of its atoms, and seldom by over 0.3. Alloys and other metal-rich compounds of Fe are left out in r²SCAN+U, and one of them might lower the mixture."]}, "run_times": {"this_property": ["HSE06 single point with band energies (20 atoms, 32 k-points, bands at 2 k-points, spin-polarised): 2.5 min on 16 vCPUs (AMD EPYC)."]}}